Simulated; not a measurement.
{"formula": "SeO2", "space_group": "Pmc2_1", "property": "spin–orbit splittings at the band edges", "method": {"name": "r²SCAN with spin–orbit coupling", "program": "dft", "known_error": "In our tests on 11 semiconductors with no atom heavier than tellurium, r²SCAN's split-off energies were typically 5% under the measured ones (in Carrier and Wei, arXiv:cond-mat/0403409), while its gaps are usually too narrow, and its spin splittings have had only one test against measurement (Sakano et al., arXiv:1205.3005)."}, "notes": ["The bands, and so the gap, were made self-consistent with spin–orbit coupling, with no atom moved.", "Coordinates of k are in the reciprocal axes of the conventional cell.", "The remaining notes are on the crystal's structure and ground state.", "The gap in r²SCAN+rVV10 is typically 20 to 30% too narrow, by our tests."], "values": {"r²SCAN_gap_without_the_coupling_eV": 4.17, "r²SCAN_gap_with_the_coupling_eV": 4.14, "valence_top_at": "near k = (0.5, 0.01, 0)", "conduction_bottom_at": "near k = (0, 0.14, 0)", "valence_spin_splitting_meV": 0, "valence_spin_splitting_coefficient_α_eV_Å": "under 0.05", "conduction_spin_splitting_meV": 29}, "structure": {"cell": {"a": 5.082, "b": 4.488, "c": 7.329}, "sites": [["Se", "2a", 0, 0.1265, 0], ["Se", "2b", 0.5, 0.2542, 0.3788], ["O", "2a", 0, 0.268, 0.205], ["O", "2b", 0.5, 0.3907, 0.9222], ["O", "4c", 0.2506, 0.1493, 0.5427]], "relaxed_in": "r²SCAN+rVV10", "starting_structure": "a calculated one from the Materials Project"}, "ground_state": {"method": "r²SCAN+rVV10", "program": "dft", "energy_above_hull_meV_per_atom": 0, "magnetic_order": "none"}, "notes_on_the_results": {"notes": ["Without the coupling, neither edge is a threefold level that lies clear of the other bands, so no split-off energy is given.", "Spins at the valence edge: the band's two branches lie within 1 meV of each other. Near the zone-boundary point k = (0.5, 0, 0) they have no splitting that is linear in k, or one with a coefficient under 0.05 eV Å.", "Spins at the conduction edge: the band's two branches lie 29 meV apart. The edge lies 0.190 Å⁻¹ from Γ, where time reversal makes them meet, and 62 meV lower than the band there. That is more than the splitting, so the edge has been moved by something else, and no Rashba coefficient describes it. Close to Γ the band's branches part by 2αk, with α of 0.20 eV Å along [0 1 0], 0.14 along [1 0 0], and next to nothing at right angles to both, which doesn't count as the edge's."]}, "run_times": {"this_property": ["r²SCAN single point, 2 runs (12 atoms): 14 s (72 k-points) and 30 s (240 k-points) on 4 vCPUs (Intel Xeon).", "r²SCAN single point with band energies, 2 runs (12 atoms, 72 k-points): 9 s (bands at 21 k-points) and 21 s (bands at 91 k-points) on 4 vCPUs (AMD EPYC).", "r²SCAN+SOC single point with band energies (12 atoms, 72 k-points, with a search for the band edges): 3.2 min on 16 vCPUs (AMD EPYC).", "Together these used 56 vCPU-minutes."]}}